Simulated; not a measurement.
{"material": "Tl(0001) on AlF₃(10−10) (rhombohedral trifluoride structure)", "family": "metal films on oxides and halides", "design": {"metal": "Tl(0001)", "substrate": "AlF3(10-10)"}, "interface": "Tl(0001) on AlF₃(10−10) (rhombohedral trifluoride structure)", "metal_structure": "hcp", "model": "A clean film on a clean face, at 0 K. It is strained to a common cell with at least six of its atoms to a layer, and never to a smaller one or a multiple of that, even where the two lattices match, so it usually meets the face at many different sites. The work of adhesion is the work to part them, or twice the metal's surface energy if that is less. The contact angle follows from it by the Young–Dupré equation.", "method": "r²SCAN+rVV10 with PAW at 450 eV, in the DFT code. The learned potential PET-MAD searched for the face's reconstruction and the film's placing, and DFT relaxed the lowest that it found, with the ceramic's lower half held and the film's outer layers rigid. There is no dipole correction. Each material's crystal and surface energy, and an insulator's band edges, were calculated once beforehand, and aren't among this design's timed runs.", "check_against_measurements": {"summary": "The work of adhesion was compared with published wetting, mostly read at second hand (Harding 1970, Ogino 1973, Li 1992, Gladkikh 2015, and others). Nearly all is of liquid drops, whose works were divided by 0.78, the median ratio of the liquids' measured tensions to the calculated surface energies. On 46 pairs, changes were 0.73 J/m² off, against 0.84 for predicting none, but changes of substrate alone were no better than predicting none, and Fe, Co and Ni on silica came out about 1 J/m² too low. So the least change is supported only for a change of metal. A single contact angle, fitted to all pairs, does better, at 0.60. Pairs that reacted in the laboratory were left out, though some are allowed here, such as Ti on MgO. The angle was not scored, and the height and the barrier are unchecked. Three pairs that were found later, on Y₂O₃ and BaTiO₃, were missed by 0.4 to 0.6 J/m², and leave those figures nearly as they are. Only 16 of the listed crystals were compared, so the rest are unchecked, as are films of Sb, Bi and compounds.", "properties": {"work of adhesion": {"bar": "missed, with an error in a change of 0.73 J/m² where at most 0.45 was allowed, and 73% of signs right where 80% were needed", "least_change_taken_as_resolved": "0.8 J/m²"}}, "failed": {"a work of adhesion's change between two substrates": "an error in a change of 0.68 J/m², against a bar of 0.45 and 0.60 for predicting no change"}}, "work_of_adhesion_J_per_m2": 0.17, "work_to_part_J_per_m2": 0.17, "work_to_part_before_sides_relax_J_per_m2": 0.18, "work_to_part_by_PET_MAD_J_per_m2": 0.24, "given_back_as_sides_relax_J_per_m2": {"film": 0.0, "ceramic": 0.01}, "contact_angle_degrees": 130, "metal_surface_energy_J_per_m2": 0.47, "ceramic_surface_energy_mean_of_both_faces_J_per_m2": 1.28, "first_layer_above_highest_ceramic_atom_angstrom": 2.63, "first_layer_to_nearest_ceramic_atom": {"Tl–F": {"least_angstrom": 3.07, "mean_angstrom": 3.44, "film_atoms": 11, "film_atoms_near_the_least": 6, "near_means_within_angstrom": 0.35}, "Tl–Al": {"least_angstrom": 4.17, "mean_angstrom": 4.55, "film_atoms": 11, "film_atoms_near_the_least": 4, "near_means_within_angstrom": 0.35}}, "in_the_top_angstrom_of_a_cell_of_the_bare_face": "2 F", "area_angstrom2": 120.0, "film_principal_strains": [0.0534, -0.018], "angle_as_laid_between_film_shortest_in_plane_bond_and_face_shortest_repeat_degrees": 18.0, "k_mesh": [3, 2, 1], "electron_barrier_with_HSE06_edges_eV": 1.38, "ceramic_HSE06_gap_on_its_mesh_eV": 10.71, "barrier_range_over_the_middle_atoms_eV": 0.57, "barrier_definition": "The bulk's HSE06 conduction edge, lined up on the electrostatic potential at the slab's middle atoms, less the slab's r²SCAN+rVV10 Fermi level. The range is the span of those atoms' line-ups. That span is between single sites of a thin, relaxed slab, and isn't the mean's error. In 173 test designs the innermost atoms alone moved the mean by at most about 0.25 eV.", "bulk_HSE06_and_r2SCAN_edges_seconds_on_16_CPUs": 45, "crystals": ["AlF₃ is indexed in R-3c, with a = 4.802 Å, c = 12.491 Å, as DFT relaxed it. It started from the Crystallography Open Database's entry 1000467, which PET-MAD relaxed first."], "structure_relaxed_by_PET_MAD": {"cell_angstrom": [[-3.446, 8.964, 0.0], [-11.66, -4.482, 0.0], [0.0, 0.0, 31.05]], "elements": ["F", "F", "F", "F", "F", "F", "Al", "Al", "Al", "Al", "F", "F", "F", "F", "F", "F", "F", "F", "F", "F", "F", "F", "Al", "Al", "Al", "Al", "F", "F", "F", "F", "F", "F", "F", "F", "F", "F", "F", "F", "Al", "Al", "Al", "Al", "F", "F", "F", "F", "F", "F", "F", "F", "F", "F", "F", "F", "Al", "Al", "Al", "Al", "F", "F", "F", "F", "F", "F", "F", "F", "F", "F", "F", "F", "Al", "Al", "Al", "Al", "F", "F", "F", "F", "F", "F", "F", "F", "F", "F", "F", "F", "Al", "Al", "Al", "Al", "F", "F", "F", "F", "F", "F", "Tl", "Tl", "Tl", "Tl", "Tl", "Tl", "Tl", "Tl", "Tl", "Tl", "Tl", "Tl", "Tl", "Tl", "Tl", "Tl", "Tl", "Tl", "Tl", "Tl", "Tl", "Tl", "Tl", "Tl", "Tl", "Tl", "Tl", "Tl", "Tl", "Tl", "Tl", "Tl", "Tl", "Tl", "Tl", "Tl", "Tl", "Tl", "Tl", "Tl", "Tl", "Tl", "Tl", "Tl"], "positions_angstrom": [[-9.545, -3.097, 5.5], [-11.268, 1.384, 5.5], [-5.054, 2.615, 5.503], [-6.777, 7.097, 5.503], [-7.877, 0.176, 6.797], [-9.6, 4.658, 6.797], [-4.026, -1.445, 6.904], [-5.748, 3.037, 6.904], [-13.231, 5.096, 6.903], [-11.508, 0.614, 6.903], [-1.625, 1.316, 6.797], [-3.348, 5.798, 6.797], [-11.884, -1.04, 6.922], [-13.607, 3.442, 6.922], [-5.413, -0.468, 6.921], [-7.136, 4.014, 6.921], [-6.192, 1.727, 7.905], [-7.915, 6.209, 7.905], [-10.993, -3.19, 7.902], [-12.716, 1.292, 7.902], [-3.051, -0.632, 8.058], [-4.774, 3.85, 8.058], [-0.953, 2.166, 8.077], [-2.676, 6.648, 8.077], [-6.809, -0.006, 8.078], [-8.532, 4.475, 8.078], [-10.241, 0.665, 8.059], [-11.964, 5.147, 8.059], [-7.124, -1.751, 8.369], [-8.847, 2.731, 8.369], [-2.355, 3.25, 8.37], [-4.078, 7.732, 8.37], [-1.512, 0.986, 9.309], [-3.235, 5.468, 9.309], [-8.015, 0.495, 9.309], [-9.738, 4.977, 9.309], [-11.724, -1.414, 9.477], [-13.446, 3.068, 9.477], [-7.773, -2.988, 9.477], [-9.496, 1.494, 9.477], [-1.943, -0.747, 9.477], [-3.666, 3.735, 9.477], [-5.545, -0.08, 9.477], [-7.268, 4.402, 9.477], [-4.12, 2.014, 9.749], [-5.842, 6.496, 9.749], [-9.263, -2.014, 9.749], [-10.985, 2.468, 9.749], [-10.145, 0.21, 10.616], [-11.866, 4.693, 10.617], [-3.287, -0.228, 10.616], [-5.007, 4.252, 10.616], [-7.014, -2.141, 10.954], [-8.744, 2.346, 10.953], [-4.803, 0.741, 10.816], [-6.521, 5.218, 10.819], [-10.622, -1.524, 10.813], [-12.345, 2.959, 10.815], [-2.535, 3.608, 10.953], [-4.258, 8.087, 10.947], [-11.016, -3.259, 11.037], [-12.74, 1.225, 11.054], [-6.262, 1.758, 11.058], [-7.975, 6.24, 11.068], [-5.42, -0.468, 12.005], [-7.137, 4.005, 12.011], [-11.889, -1.038, 12.005], [-13.614, 3.447, 12.003], [-4.08, 1.614, 12.26], [-5.794, 6.078, 12.273], [-11.567, -4.424, 12.27], [-13.289, 0.05, 12.283], [-9.175, 6.752, 12.287], [-7.46, 2.26, 12.285], [-9.505, -1.688, 12.258], [-11.228, 2.807, 12.263], [-8.057, 0.509, 12.42], [-9.755, 4.998, 12.442], [-1.521, 0.965, 12.388], [-3.243, 5.437, 12.413], [-2.384, 3.26, 13.497], [-4.111, 7.764, 13.483], [-7.143, -1.785, 13.492], [-8.874, 2.691, 13.497], [-10.942, -3.597, 13.613], [-12.666, 0.868, 13.632], [-8.536, -0.824, 13.348], [-10.259, 3.665, 13.358], [-2.765, 1.613, 13.334], [-4.48, 6.113, 13.348], [-6.455, 2.062, 13.641], [-8.161, 6.601, 13.646], [-3.005, 0.754, 14.713], [-4.692, 5.316, 14.768], [-9.256, -0.39, 14.757], [-10.995, 4.107, 14.758], [-18.705, 6.311, 17.439], [-19.94, 12.41, 17.361], [-17.451, 9.509, 17.196], [-22.117, 5.86, 17.013], [-19.882, 2.926, 16.841], [-21.003, 9.092, 17.38], [-25.615, 5.441, 17.273], [-23.287, 2.514, 17.405], [-24.438, 8.661, 17.44], [-26.829, 2.187, 17.202], [-28.095, 8.294, 17.192], [-19.339, 8.178, 20.153], [-17.01, 5.302, 20.131], [-18.196, 11.366, 20.068], [-22.783, 7.615, 20.12], [-20.542, 4.818, 19.98], [-21.738, 11.015, 20.049], [-26.376, 7.34, 20.067], [-24.01, 4.461, 20.07], [-25.102, 10.555, 20.136], [-27.499, 4.053, 20.068], [-25.212, 1.19, 20.08], [-18.781, 6.181, 22.791], [-19.913, 12.293, 22.791], [-17.6, 9.441, 22.791], [-22.274, 5.774, 22.791], [-19.961, 2.922, 22.791], [-21.094, 9.033, 22.791], [-25.767, 5.366, 22.791], [-23.454, 2.514, 22.791], [-24.587, 8.626, 22.791], [-26.947, 2.107, 22.791], [-28.08, 8.218, 22.791], [-19.158, 8.218, 25.55], [-16.845, 5.366, 25.55], [-17.978, 11.478, 25.55], [-22.651, 7.811, 25.55], [-20.338, 4.959, 25.55], [-21.471, 11.07, 25.55], [-26.144, 7.404, 25.55], [-23.832, 4.551, 25.55], [-24.964, 10.663, 25.55], [-27.325, 4.144, 25.55], [-25.012, 1.292, 25.55]]}, "structure_relaxed_by_DFT": {"cell_angstrom": [[-3.446, 8.964, 0.0], [-11.66, -4.482, 0.0], [0.0, 0.0, 31.05]], "elements": ["F", "F", "F", "F", "F", "F", "Al", "Al", "Al", "Al", "F", "F", "F", "F", "F", "F", "F", "F", "F", "F", "F", "F", "Al", "Al", "Al", "Al", "F", "F", "F", "F", "F", "F", "F", "F", "F", "F", "F", "F", "Al", "Al", "Al", "Al", "F", "F", "F", "F", "F", "F", "F", "F", "F", "F", "F", "F", "Al", "Al", "Al", "Al", "F", "F", "F", "F", "F", "F", "F", "F", "F", "F", "F", "F", "Al", "Al", "Al", "Al", "F", "F", "F", "F", "F", "F", "F", "F", "F", "F", "F", "F", "Al", "Al", "Al", "Al", "F", "F", "F", "F", "F", "F", "Tl", "Tl", "Tl", "Tl", "Tl", "Tl", "Tl", "Tl", "Tl", "Tl", "Tl", "Tl", "Tl", "Tl", "Tl", "Tl", "Tl", "Tl", "Tl", "Tl", "Tl", "Tl", "Tl", "Tl", "Tl", "Tl", "Tl", "Tl", "Tl", "Tl", "Tl", "Tl", "Tl", "Tl", "Tl", "Tl", "Tl", "Tl", "Tl", "Tl", "Tl", "Tl", "Tl", "Tl"], "positions_angstrom": [[-9.545, -3.097, 5.5], [-11.268, 1.384, 5.5], [-5.054, 2.615, 5.503], [-6.777, 7.097, 5.503], [-7.877, 0.176, 6.797], [-9.6, 4.658, 6.797], [-4.026, -1.445, 6.904], [-5.748, 3.037, 6.904], [-13.231, 5.096, 6.903], [-11.508, 0.614, 6.903], [-1.625, 1.316, 6.797], [-3.348, 5.798, 6.797], [-11.884, -1.04, 6.922], [-13.607, 3.442, 6.922], [-5.413, -0.468, 6.921], [-7.136, 4.014, 6.921], [-6.192, 1.727, 7.905], [-7.915, 6.209, 7.905], [-10.993, -3.19, 7.902], [-12.716, 1.292, 7.902], [-3.051, -0.632, 8.058], [-4.774, 3.85, 8.058], [-0.953, 2.166, 8.077], [-2.676, 6.648, 8.077], [-6.809, -0.006, 8.078], [-8.532, 4.475, 8.078], [-10.241, 0.665, 8.059], [-11.964, 5.147, 8.059], [-7.124, -1.751, 8.369], [-8.847, 2.731, 8.369], [-2.355, 3.25, 8.37], [-4.078, 7.732, 8.37], [-1.512, 0.986, 9.309], [-3.235, 5.468, 9.309], [-8.015, 0.495, 9.309], [-9.738, 4.977, 9.309], [-11.724, -1.414, 9.477], [-13.446, 3.068, 9.477], [-7.773, -2.988, 9.477], [-9.496, 1.494, 9.477], [-1.943, -0.747, 9.477], [-3.666, 3.735, 9.477], [-5.545, -0.08, 9.477], [-7.268, 4.402, 9.477], [-4.12, 2.014, 9.749], [-5.842, 6.496, 9.749], [-9.263, -2.014, 9.749], [-10.985, 2.468, 9.749], [-10.157, 0.206, 10.576], [-11.878, 4.687, 10.576], [-3.296, -0.233, 10.577], [-5.019, 4.248, 10.576], [-7.007, -2.166, 10.924], [-8.729, 2.318, 10.925], [-4.805, 0.742, 10.846], [-6.527, 5.222, 10.846], [-10.622, -1.528, 10.842], [-12.345, 2.953, 10.843], [-2.546, 3.634, 10.924], [-4.264, 8.114, 10.918], [-11.032, -3.258, 11.028], [-12.761, 1.225, 11.037], [-6.27, 1.744, 11.049], [-7.992, 6.224, 11.042], [-5.428, -0.49, 11.976], [-7.148, 3.989, 11.981], [-11.909, -1.034, 11.975], [-13.63, 3.45, 11.976], [-4.034, 1.584, 12.252], [-5.756, 6.065, 12.25], [-11.582, -4.424, 12.291], [-13.308, 0.051, 12.3], [-9.186, 6.732, 12.303], [-7.468, 2.247, 12.31], [-9.485, -1.642, 12.243], [-11.206, 2.839, 12.243], [-8.071, 0.505, 12.46], [-9.788, 4.99, 12.472], [-1.531, 0.956, 12.435], [-3.258, 5.429, 12.46], [-2.38, 3.245, 13.464], [-4.103, 7.744, 13.451], [-7.144, -1.766, 13.461], [-8.872, 2.715, 13.466], [-10.9, -3.574, 13.565], [-12.619, 0.896, 13.572], [-8.557, -0.82, 13.426], [-10.285, 3.665, 13.43], [-2.775, 1.59, 13.418], [-4.504, 6.092, 13.422], [-6.396, 2.072, 13.588], [-8.109, 6.567, 13.576], [-3.061, 0.652, 14.713], [-4.792, 5.204, 14.751], [-9.395, -0.374, 14.744], [-11.14, 4.113, 14.736], [-18.855, 6.229, 17.519], [-19.985, 12.324, 17.353], [-17.618, 9.438, 17.367], [-22.326, 5.786, 17.196], [-19.987, 2.951, 17.265], [-21.142, 9.011, 17.472], [-25.822, 5.409, 17.368], [-23.449, 2.476, 17.435], [-24.579, 8.632, 17.492], [-26.956, 2.11, 17.349], [-28.152, 8.224, 17.364], [-19.266, 8.212, 20.098], [-16.953, 5.314, 20.053], [-18.135, 11.437, 20.034], [-22.774, 7.71, 20.081], [-20.511, 4.911, 20.022], [-21.636, 11.051, 20.026], [-26.296, 7.364, 20.057], [-23.981, 4.493, 20.024], [-25.065, 10.64, 20.061], [-27.458, 4.091, 20.035], [-25.151, 1.24, 20.05], [-18.759, 6.193, 22.594], [-19.892, 12.304, 22.594], [-17.579, 9.452, 22.594], [-22.252, 5.785, 22.594], [-19.939, 2.933, 22.594], [-21.072, 9.045, 22.594], [-25.745, 5.378, 22.594], [-23.432, 2.526, 22.594], [-24.565, 8.637, 22.594], [-26.926, 2.118, 22.594], [-28.058, 8.23, 22.594], [-19.137, 8.23, 25.352], [-16.824, 5.378, 25.352], [-17.956, 11.49, 25.352], [-22.63, 7.822, 25.352], [-20.317, 4.97, 25.352], [-21.45, 11.082, 25.352], [-26.123, 7.415, 25.352], [-23.81, 4.563, 25.352], [-24.943, 10.675, 25.352], [-27.303, 4.156, 25.352], [-24.99, 1.304, 25.352]]}, "run_times": ["search of a film's placings with PET-MAD (140 atoms): 55 s on 16 vCPUs (Intel Xeon).", "r²SCAN+rVV10 relaxation of a slab, 5 runs (44 to 140 atoms): 62 to 493 s each on 16 vCPUs (AMD EPYC, Intel Xeon).", "r²SCAN+rVV10 levels of a slab (140 atoms): 70 s on 16 vCPUs (AMD EPYC)."]}